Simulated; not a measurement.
{"formula": "Li2SO4", "space_group": "Cmcm", "property": "orbital make-up of the electronic states", "method": {"name": "r²SCAN, with Löwdin's projections of the states", "program": "our DFT code", "known_error": "In our tests on 61 crystals, our DFT code and VASP agreed within 0.05 eV on a centre and 1 point on a share nine times in ten, but another choice of orbitals often changes a share by 10 to 60% of itself, and typically moves a centre by 0.1 eV, or by 0.3 for an early metal's d and 0.7 for a metal's p."}, "notes": ["Our DFT code projects the states on free atoms' orbitals, made orthogonal by Löwdin's method, and our own script averages over energy, so counts and shares are approximate.", "A shell's centre is the mean energy of the middle 80% of its filled states, over all its element's atoms, and its marks are the means around their 10% and 90% points. Its count includes its share of the bonds, so a formally empty shell has one too.", "What a shell has below the lowest energy that is counted, as in the 2s bands of N, O and F, is left out, so its count can be short.", "Energies are from the valence-band top, and states are counted down to −12 eV. A shell may have gaps between its marks, so its centre is a mean and needn't be a level. Weight in a distant band can pull a mark far out, and the centre too.", "The shares of the highest filled and the lowest empty state are means over any states that are degenerate with them. Those within 0.3 eV can differ, since a flatter band nearby can outweigh that state.", "The remaining notes are on the crystal's structure and ground state.", "A real form can lie above another if it is made at high pressure or temperature. DFT can also misrank two forms, as r²SCAN puts rutile above anatase, and hcp Co above bcc.", "The gap in r²SCAN is typically 20 to 30% too narrow, by our tests."], "caution": "Some of these results are doubtful; see the notes after them.", "values": {"filled_shells": {"S 3p": {"electrons_per_atom": 1.2, "centre_eV": -6.31, "lower_mark_eV": -6.7, "upper_mark_eV": -4.5}, "O 2p": {"electrons_per_atom": 5.0, "centre_eV": -2.94, "lower_mark_eV": -6.8, "upper_mark_eV": -0.6}}, "shares_within_0.3_eV_of_the_valence_band_top_percent": {"O 2p": 99, "the rest": 1}, "shares_within_0.3_eV_of_the_conduction_band_bottom_percent": {"O 2p": 7, "the rest": 93}, "shares_of_the_highest_filled_state_percent": {"O 2p": 99, "the rest": 1}, "shares_of_the_lowest_empty_state_percent": {"O 2p": 6, "the rest": 94}}, "structure": {"cell": {"a": 5.483, "b": 8.121, "c": 6.1}, "sites": [["Li", "4a", 0, 0, 0], ["Li", "4c", 0, 0.3271, 0.25], ["S", "4c", 0, 0.6467, 0.25], ["O", "8f", 0, 0.2484, 0.5535], ["O", "8g", 0.2181, 0.5369, 0.25]], "relaxed_in": "r²SCAN", "starting_structure": "a calculated one from the Materials Project"}, "ground_state": {"method": "r²SCAN", "program": "our DFT code", "energy_above_hull_meV_per_atom": 35, "magnetic_order": "none"}, "notes_on_the_results": {"notes": ["The rest of the states lies in shells that aren't named, such as most elements' outer s, or in no orbital, as between the atoms. At the conduction-band bottom it is so large that the named shells are a poor description. Most metals' empty p shells aren't projected on, so their neighbours' counts and shares take in part of that weight.", "The remaining notes are on the crystal's structure and ground state.", "The crystal lies 35 meV per atom above another structure of this formula, a measured one (COD 2106816) in space group P2_1/c."]}, "run_times": {"this_property": ["Our DFT code, r²SCAN single point with density of states (14 atoms, 144 k-points, 1,296-point k-mesh for the density of states): 10 s on 16 vCPUs (AMD EPYC)."]}}